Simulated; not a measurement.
{"formula": "La2O(CN2)2", "space_group": "C2/c", "property": "a calculation that gave no result", "of": {"calculation": "band gap's change with temperature"}, "method": {"name": "the non-adiabatic theory of Allen, Heine and Cardona, with r²SCAN's electrons and harmonic phonons from displaced atoms in a supercell", "program": "VASP 6.6.1, and our DFT code for the ground state and the response to a field"}, "notes": ["The remaining notes are on the crystal's structure and ground state.", "The gap in r²SCAN is typically 20 to 30% too narrow, by our tests."], "structure": {"cell": {"a": 13.54, "b": 6.262, "c": 6.108, "beta": 104.76}, "sites": [["La", "8f", 0.1006, 0.2146, 0.0754], ["C", "8f", 0.1526, 0.2736, 0.6116], ["O", "4e", 0, 0.9741, 0.25], ["N", "8f", 0.0922, 0.3823, 0.4705], ["N", "8f", 0.2084, 0.1582, 0.7523]], "relaxed_in": "r²SCAN", "starting_structure": "a measured one from the Crystallography Open Database"}, "ground_state": {"method": "r²SCAN", "program": "our DFT code", "energy_above_hull_meV_per_atom": 0, "magnetic_order": "none"}, "notes_on_the_results": {"notes": ["In VASP's runs for the vibrations, its electrons didn't reach self-consistency within our tolerance and number of steps."]}, "run_times": {"this_calculation": ["Our DFT code, r²SCAN single point (18 atoms, 48 k-points): 9 s on 4 vCPUs (AMD EPYC).", "Our DFT code, r²SCAN single point, 7 runs (18 atoms, 144 k-points): 8 to 10 s each on 16 vCPUs (AMD EPYC), summing to 62 s.", "Our DFT code, r²SCAN DFPT permittivity and Born charges with their ground state (18 atoms, 48 k-points, further k-points of its own for the field's response): 14 s on 16 vCPUs (AMD EPYC).", "The learned potential PET-MAD, relaxation, and quasi-harmonic phonons in supercells (18-atom unit cell): 2.2 min on 16 vCPUs (AMD EPYC).", "Our DFT code, r²SCAN single point with band energies, 7 runs (18 atoms, 48 k-points, bands at 62 k-points): 8 to 12 s each on 16 vCPUs (AMD EPYC), summing to 68 s.", "The learned potential PET-OMat, relaxation, and quasi-harmonic phonons in supercells (18-atom unit cell): 1.9 min on 16 vCPUs (AMD EPYC)."]}}